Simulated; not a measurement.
{"formula": "C16H12N4S2", "space_group": "P-1", "property": "refractive index and optical absorption", "method": {"name": "r²SCAN+rVV10 by independent particles, moved to HSE06's gap, without excitons, local fields, phonons or spin–orbit coupling", "program": "dft", "known_error": "In our tests on three crystals of molecules or rare-gas atoms the refractive index was 6 to 9% too high, partly because their relaxed cells are denser than the measured ones."}, "notes": ["Local fields, which are strong in a molecule or a molecular ion, would lower the index most along its bonds, and can halve the birefringence.", "The onsets rest on HSE06's gap, which is too narrow in such crystals, and leave out excitons, which lower a real edge and so take back much of that error, or reverse it. In our two tests, that gap lay 0.3 and 0.4 eV above the measured edge of absorption.", "Coordinates of k are in the reciprocal axes of the conventional cell."], "caution": "The crystal's structure or ground state is in some doubt; see the notes after the results.", "values": {"refractive_index_at_long_wavelengths": 2.02, "electronic_permittivity": 4.06, "refractive_index_at_589_nm": 2.17, "refractive_index_at_589_nm_by_polarisation": {"at 31° from a": 1.7, "at 23° from b": 2.28, "at 32° from c": 2.45}, "birefringence_at_long_wavelengths": 0.578, "birefringence_at_589_nm": 0.747, "abbe_number": null, "onset_of_direct_absorption_at_1_per_μm_eV": 2.84, "onset_above_band_gap_eV": 0.14, "onset_of_direct_absorption_at_10_per_μm_eV": 3.31, "direct_absorption_at_589_nm_per_μm": 0, "efficiency_of_an_ideal_solar_cell_0.5_μm_thick_by_direct_absorption_percent": 6.1}, "structure": {"cell": {"a": 7.124, "b": 8.649, "c": 11.787, "alpha": 84.25, "beta": 79.31, "gamma": 82.04}, "sites": [["C", "2i", 0.0053, 0.3191, 0.424], ["C", "2i", 0.0326, 0.4723, 0.4446], ["C", "2i", 0.0836, 0.4535, 0.9627], ["C", "2i", 0.076, 0.2708, 0.3126], ["C", "2i", 0.0897, 0.7769, 0.4833], ["C", "2i", 0.1276, 0.5689, 0.3542], ["C", "2i", 0.1538, 0.7234, 0.3764], ["C", "2i", 0.1944, 0.505, 0.2475], ["C", "2i", 0.3093, 0.9849, 0.7534], ["C", "2i", 0.3269, 0.2387, 0.6745], ["C", "2i", 0.4019, 0.9214, 0.6499], ["C", "2i", 0.413, 0.1911, 0.565], ["C", "2i", 0.4136, 0.0426, 0.0379], ["C", "2i", 0.4464, 0.7572, 0.6371], ["C", "2i", 0.454, 0.028, 0.5537], ["C", "2i", 0.4636, 0.2964, 0.4662], ["H", "2i", 0.0773, 0.7223, 0.0174], ["H", "2i", 0.0596, 0.1546, 0.2908], ["H", "2i", 0.1131, 0.8931, 0.5002], ["H", "2i", 0.1487, 0.241, 0.8904], ["H", "2i", 0.2262, 0.7965, 0.3062], ["H", "2i", 0.261, 0.9088, 0.8292], ["H", "2i", 0.2719, 0.5729, 0.1757], ["H", "2i", 0.2978, 0.3624, 0.6901], ["H", "2i", 0.324, 0.2548, 0.1058], ["H", "2i", 0.4063, 0.6763, 0.7113], ["H", "2i", 0.4275, 0.4209, 0.475], ["H", "2i", 0.4483, 0.7668, 0.9872], ["N", "2i", 0.0526, 0.3127, 0.9455], ["N", "2i", 0.1688, 0.3607, 0.2278], ["N", "2i", 0.2767, 0.1385, 0.7652], ["N", "2i", 0.4297, 0.188, 0.053], ["S", "2i", 0.2191, 0.9541, 0.0954], ["S", "2i", 0.2893, 0.5293, 0.9098]], "relaxed_in": "r²SCAN+rVV10", "starting_structure": "a measured one from the Crystallography Open Database"}, "ground_state": {"method": "r²SCAN+rVV10", "program": "dft", "energy_above_hull_meV_per_atom": 179, "magnetic_order": "none"}, "notes_on_the_results": {"notes": ["Every transition is moved up by 0.80 eV, which makes the least direct gap 2.71 eV, as in HSE06. That is also its band gap, to within 0.02 eV.", "The transition across r²SCAN+rVV10's least direct gap, at the zone-boundary point k = (0.5, 0.5, 0), is forbidden or nearly so: its Kane energy 2|p|²/m is under 0.01 eV. The first transition at that point whose mean Kane energy is 1 eV or more lies 0.87 eV higher.", "Some polarisation reaches 1 per μm at 2.81 eV, and at 3.11 eV all of them do, a spread of 0.30 eV. The first polarisation lies at 23° from b and the last at 32° from a, 80° apart.", "Up to 10 eV, the mean ε₂, smoothed by 0.1 eV, has peaks of 8.3 at 3.6 eV, 4.2 at 5.5 eV and 3.6 at 6.9 eV.", "The mean index rises by 0.1631 from 656 to 486 nm, for an Abbe number of 7.2, which doesn't count, since the crystal absorbs at or near those wavelengths.", "Sunlight (AM1.5G) offers 4.0 mA/cm² above the band gap of 2.70 eV, of which a film 500 nm thick on a mirror, with no reflection at its front, absorbs 2.8. With only the radiative loss of a perfect absorber with that gap, a film's efficiency would be 6.1%.", "The remaining notes are on the crystal's structure and ground state.", "In our tests on crystals of molecules, so narrow a gap in r²SCAN+rVV10 was typically 25 to 40% narrower than HSE06's, which may itself be too narrow."]}, "run_times": {"this_property": ["HSE06 single point with band energies (68 atoms, 18 k-points, bands at 7 k-points): 69 s on 32 vCPUs (Intel Xeon).", "r²SCAN+rVV10 single point with independent-particle optics (68 atoms, 30 k-points, 276 bands, k·p interpolation between the k-points): 1.9 min on 16 vCPUs (Intel Xeon).", "r²SCAN+rVV10 single point with independent-particle optics (68 atoms, 30 k-points, 1 k-point for the optics, 89 empty bands): 29 s on 16 vCPUs (AMD EPYC).", "Together these used 74 vCPU-minutes."]}}